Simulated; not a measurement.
{"formula": "Ca2Mg2Al15", "space_group": "R-3m", "property": "plasma frequency and Fermi velocity", "method": {"name": "r²SCAN", "program": "The DFT code and BoltzTraP2 26.3.1", "known_error": "In our tests on 28 metals, its plasma frequencies missed the measured ones by 13% in the median and were mostly too high, most of all in the magnets Fe and FeSn, at 1.7 and 2.6 times the measured."}, "notes": ["The sums over the Fermi surface are at 300 K, without spin–orbit coupling. The plasma frequency is Drude's, unscreened. All electrons are taken to have one mean free path λ, which isn't calculated. Correlations that make electrons heavier are left out."], "caution": "Some of these results are doubtful; see the notes after them.", "structure": {"cell": {"a": 9.455, "c": 13.856}, "sites": [["Ca", "6c", 0, 0, 0.3496], ["Mg", "6c", 0, 0, 0.1034], ["Al", "9d", 0.5, 0, 0.5], ["Al", "18f", 0.2948, 0, 0], ["Al", "18h", 0.1645, 0.8355, 0.4849]], "relaxed_in": "r²SCAN", "starting_structure": "a calculated one from the Alexandria database"}, "values": {"plasma_frequency_eV": 5.41, "rms_fermi_velocity_1e5_m_per_s": 7.35, "resistivity_times_mean_free_path_1e-16_ohm_m2": 13.4, "lowest_plasma_frequency_eV": 5.12, "highest_plasma_frequency_eV": 5.95, "resistivity_times_mean_free_path_along_best_axis_1e-16_ohm_m2": 11.4, "resistivity_times_mean_free_path_along_worst_axis_1e-16_ohm_m2": 14.6}, "ground_state": {"method": "r²SCAN", "program": "dft", "energy_above_hull_meV_per_atom": 19, "magnetic_order": "none"}, "notes_on_the_results": {"notes": ["The plasma frequency is 5.12 eV in the ab plane and 5.95 along c, with a root mean square of 5.41. On their own k-mesh, these sums have 0.39 states per eV and atom at the Fermi level.", "The resistivity times λ is 14.6 × 10⁻¹⁶ Ω m² in the ab plane and 11.4 along c, with a harmonic mean of 13.4.", "A check of the slopes at some points suggests that the interpolation makes the plasma frequency about 4% too low."]}, "run_times": {"this_property": ["r²SCAN single point with band energies, 21 runs (19 atoms, 175 k-points): from 9 s (bands at 31 k-points) to 76 s (bands at 1,438 k-points) on 16 vCPUs, summing to 16 min.", "BoltzTraP2, band interpolation and Boltzmann transport, 5 runs (19 atoms, 9 bands): from 4 s (31 irreducible k-points) to 18 s (1,243 irreducible k-points) on 4 vCPUs (AMD EPYC), summing to 46 s.", "BoltzTraP2, band interpolation and Boltzmann transport, 2 runs (19 atoms, 9 bands): 62 s (3,560 irreducible k-points) and 7.1 min (10,066 irreducible k-points) on 32 vCPUs (Intel Xeon).", "Together these used 8.5 vCPU-hours."]}}